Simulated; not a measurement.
{"material": "amorphous SiO₂/largely crystalline HfO₂ with an oxide layer of 50% B and 50% Lu", "family": "dipole layers between amorphous silica and largely crystalline hafnia", "design": {"dopant": "B", "codopant": "Lu", "share": 50}, "added_cations_1e14_per_cm2": {"B": 3.63, "Lu": 3.63}, "method": "Learned potentials made this structure. NEP89 quenched the two films, and PET-MAD relaxed them, and then, with every mass set to 25 u, melted the middle of the stack at 5000 K, held it at 3200 K for 4.5 ps, cooled it to 1400 K in 9 ps and then to 100 K, and relaxed it. r²SCAN at 500 eV (PAW, Γ point, dipole correction) then relaxed it for up to 12 steps, towards 0.12 eV/Å. Atoms tagged 0 stayed where the potentials put them, and those tagged 2 moved as one body. The undoped stacks' and crystalline oxides' values were calculated beforehand in the DFT code, with the same PAW files. A threshold shift is the vacuum step of a blank, which is the same stack with a layer of HfO₂, less this stack's.", "check_against_measurements": "This method missed its check: for six elements, differences between mean shifts were 0.32 V off, where 0.25 was allowed and predicting no change gives 0.44. That supports a large change's direction, and not its size. The other quantities are unchecked. No measured shift was compared for B. No measured shift was compared for Lu.", "limits": "There is no silicon channel, gate metal or fixed charge, and the layer was put at the interface by hand. The potentials have no explicit long-range electrostatics. PET-MAD's energies favour large dipoles more than r²SCAN's do, so it probably exaggerates differences between layers. The slab's free faces can set its gap. The melt's height is fixed by an assumed volume for each oxide, which the added thickness mostly repeats.", "note": "This is one small glass. Its step scatters from glass to glass by 0.6 to 1.2 V, depending on the layer, so only the mean of many is a prediction. A state's shares are as the DFT code divides it among the atoms, and another division would give other shares.", "zero_of_the_shifts": "The blank only adds HfO₂ to HfO₂, which should shift nothing, yet its vacuum step lies 0.26 ± 0.05 V from that of the stack with no layer, for an unknown cause. So the zero of these shifts is unsure by about that much, and those from the blank were mostly more negative than the measured ones. This layer's mean shift is negative from the blank and positive from the stack with no layer, so the calculation doesn't show which way it moves a threshold.", "threshold_shift_of_all_cells_V": {"mean": -0.141, "standard_error": 0.079, "cells": 125, "mean_from_the_stack_with_no_layer": 0.133}, "r2SCAN": {"vacuum_step_hafnia_less_silica_eV": -1.53, "slab_gap_eV": 4.249, "highest_filled_state_shares": {"O": 0.96, "Si": 0.03, "Hf": 0.0, "B": 0.01, "Lu": 0.0}, "lowest_empty_state_shares": {"O": 0.4, "Si": 0.0, "Hf": 0.6, "B": 0.0, "Lu": 0.0}, "threshold_shift_V": -0.325, "largest_force_left_eV_per_angstrom": 0.098, "dopants": {"B": {"effective_coordination_number": 2.94, "oxygen_bond_angstrom": 1.366, "share_of_its_oxygens_on_Si": 0.58, "share_of_its_oxygens_on_Hf": 0.25}, "Lu": {"effective_coordination_number": 4.57, "oxygen_bond_angstrom": 2.177, "share_of_its_oxygens_on_Si": 0.43, "share_of_its_oxygens_on_Hf": 0.5}}, "Si_O_Si_bridges": 42, "oxygens_on_one_Si": 13, "O_O_bonds": 0}, "structure_from_the_learned_potentials": {"cell_angstrom": [10.5, 10.5, 29.0], "elements": "O O O O O O O O O O Si O O Si O Si O Si Si Si O O Si O Si Si O O O O O O O O O Si Si Si Si O O O O Si Si Si Si O O O O O O Si O Si Si Si O Si Si O O O Si O O O O O O O Hf O O Hf O O O Hf Hf O Hf O Hf Hf Hf Hf O Hf O O Hf O O O Hf Hf Hf O O O O O O O O O O O O Hf Hf O Hf Hf O O O Hf O O Hf O O O O O Hf O O O O O O Hf O O Hf O O O O Hf O B B Lu O O O O O Lu O Lu O O Lu O B O B O", "tags": "00000010100110011001011100111000000101111111001101010010101110101011111111121122221111221121212211222221111222121122121111112121212212212211222211111111111111111111", "positions_angstrom": [[5.554, 1.892, 6.388], [6.562, 4.452, 5.879], [10.26, 9.547, 7.825], [0.335, 1.472, 8.944], [4.855, 10.169, 7.752], [3.696, 0.195, 5.411], [6.387, 4.054, 12.935], [0.95, 10.071, 5.498], [0.323, 4.734, 12.874], [6.982, 8.707, 7.853], [5.445, 3.518, 6.682], [5.389, 9.219, 12.852], [4.58, 0.832, 11.757], [2.313, 3.588, 6.315], [0.058, 5.784, 8.091], [3.658, 6.963, 9.799], [2.55, 5.373, 12.424], [0.138, 5.9, 6.476], [1.889, 1.726, 8.547], [4.751, 7.762, 12.588], [4.656, 7.613, 8.657], [2.074, 7.012, 9.363], [7.081, 1.075, 16.142], [8.005, 3.438, 9.341], [2.177, 0.62, 5.872], [10.296, 10.442, 9.154], [3.025, 0.624, 15.483], [1.906, 0.928, 12.023], [10.328, 7.164, 13.423], [8.821, 9.131, 5.794], [3.919, 3.954, 6.224], [5.776, 3.847, 8.272], [0.394, 7.495, 6.126], [2.238, 0.575, 7.48], [6.264, 9.827, 5.612], [6.023, 0.235, 11.171], [7.304, 8.705, 6.24], [3.213, 1.549, 11.279], [0.816, 5.945, 9.544], [1.43, 7.871, 15.606], [8.719, 0.518, 9.365], [6.625, 5.394, 10.5], [3.928, 7.727, 11.194], [2.823, 4.571, 11.041], [7.601, 5.665, 6.322], [6.919, 4.729, 9.076], [0.528, 8.334, 14.314], [7.382, 0.149, 12.136], [7.612, 5.646, 7.944], [3.923, 5.384, 10.147], [9.173, 5.46, 5.875], [1.281, 9.237, 13.149], [2.057, 3.175, 7.863], [10.387, 9.056, 6.282], [0.474, 9.788, 10.486], [5.102, 0.3, 6.268], [6.825, 5.364, 12.136], [5.566, 8.991, 8.618], [1.482, 4.552, 10.103], [0.718, 10.312, 12.053], [7.992, 1.924, 9.952], [7.103, 7.134, 5.785], [5.962, 6.638, 12.751], [1.957, 2.213, 5.449], [9.968, 6.005, 12.334], [1.336, 4.87, 5.965], [5.821, 9.467, 10.146], [8.384, 5.723, 12.44], [3.333, 3.134, 11.561], [10.32, 6.402, 10.768], [2.963, 1.436, 9.698], [6.444, 1.466, 10.138], [4.66, 3.015, 18.277], [4.9, 8.176, 16.134], [8.22, 6.914, 19.892], [1.255, 7.22, 22.056], [4.711, 9.674, 19.74], [8.185, 1.698, 19.851], [8.255, 5.854, 23.532], [10.005, 4.555, 23.161], [4.757, 1.971, 22.059], [4.757, 5.852, 23.528], [9.978, 5.54, 19.447], [8.256, 4.396, 19.641], [1.158, 2.971, 18.357], [8.319, 8.15, 18.231], [6.503, 9.804, 23.158], [6.508, 4.558, 23.159], [6.622, 1.284, 17.753], [6.534, 0.173, 19.496], [6.504, 8.331, 21.766], [2.891, 4.058, 17.99], [1.254, 1.969, 22.06], [1.311, 6.971, 19.829], [1.254, 8.66, 23.581], [8.253, 0.602, 23.536], [4.714, 8.209, 18.227], [10.012, 0.241, 19.432], [10.003, 9.806, 23.159], [3.006, 3.081, 21.775], [10.005, 3.081, 21.773], [8.252, 8.661, 23.578], [4.758, 3.411, 23.586], [3.001, 9.294, 17.925], [10.029, 1.639, 17.984], [4.75, 6.938, 19.843], [1.195, 4.409, 19.787], [4.752, 0.602, 23.531], [10.005, 8.331, 21.769], [3.005, 8.332, 21.769], [1.942, 4.894, 14.66], [8.254, 7.219, 22.054], [2.949, 5.56, 19.449], [9.876, 9.313, 14.891], [4.754, 7.22, 22.054], [3.006, 4.555, 23.161], [1.313, 1.685, 19.911], [1.256, 5.85, 23.529], [6.605, 6.661, 17.78], [6.498, 5.475, 19.443], [10.02, 6.853, 17.954], [10.011, 4.104, 17.88], [1.217, 8.16, 18.074], [2.981, 6.754, 17.765], [8.256, 3.412, 23.586], [1.242, 9.628, 19.648], [10.002, 5.802, 21.574], [5.915, 0.803, 15.083], [8.255, 1.969, 22.061], [4.735, 1.684, 19.796], [1.254, 3.409, 23.589], [2.998, 0.553, 21.574], [8.254, 10.496, 16.061], [3.005, 5.804, 21.575], [10.001, 0.553, 21.576], [2.964, 0.205, 19.448], [4.755, 8.66, 23.582], [6.502, 0.554, 21.575], [8.306, 2.928, 18.171], [6.507, 9.177, 18.1], [1.252, 0.601, 23.533], [6.507, 5.803, 21.571], [6.508, 3.082, 21.772], [3.004, 9.807, 23.159], [5.162, 5.214, 15.485], [8.774, 9.298, 15.644], [8.591, 0.815, 12.063], [6.417, 6.863, 15.625], [6.443, 3.91, 18.015], [7.609, 2.626, 15.96], [2.827, 1.518, 17.757], [9.745, 0.262, 12.563], [8.164, 8.124, 16.056], [5.819, 3.323, 14.798], [10.02, 9.33, 17.887], [3.156, 6.345, 15.508], [4.695, 4.462, 19.725], [8.684, 2.032, 11.438], [4.402, 9.744, 14.677], [8.308, 9.637, 19.727], [3.364, 1.511, 16.385], [4.302, 2.528, 16.261], [1.6, 4.965, 13.38], [3.783, 7.61, 13.885]]}, "structure_after_r2SCAN": {"cell_angstrom": [10.5, 10.5, 29.0], "elements": "O O O O O O O O O O Si O O Si O Si O Si Si Si O O Si O Si Si O O O O O O O O O Si Si Si Si O O O O Si Si Si Si O O O O O O Si O Si Si Si O Si Si O O O Si O O O O O O O Hf O O Hf O O O Hf Hf O Hf O Hf Hf Hf Hf O Hf O O Hf O O O Hf Hf Hf O O O O O O O O O O O O Hf Hf O Hf Hf O O O Hf O O Hf O O O O O Hf O O O O O O Hf O O Hf O O O O Hf O B B Lu O O O O O Lu O Lu O O Lu O B O B O", "tags": "00000010100110011001011100111000000101111111001101010010101110101011111111121122221111221121212211222221111222121122121111112121212212212211222211111111111111111111", "positions_angstrom": [[5.554, 1.892, 6.388], [6.562, 4.452, 5.879], [10.26, 9.547, 7.825], [0.335, 1.472, 8.944], [4.855, 10.169, 7.752], [3.696, 0.195, 5.411], [6.225, 4.29, 12.668], [0.95, 10.071, 5.498], [0.1, 4.857, 12.773], [6.982, 8.707, 7.853], [5.445, 3.518, 6.682], [5.39, 9.382, 12.598], [4.5, 0.886, 11.838], [2.313, 3.588, 6.315], [0.058, 5.784, 8.091], [3.581, 7.047, 9.736], [2.412, 5.385, 12.538], [0.138, 5.9, 6.476], [1.889, 1.726, 8.547], [4.647, 7.957, 12.353], [4.656, 7.613, 8.657], [2.035, 7.041, 9.235], [6.826, 1.426, 15.659], [7.928, 3.434, 9.439], [2.177, 0.62, 5.872], [10.296, 10.442, 9.154], [2.676, 1.036, 15.036], [1.871, 1.109, 11.947], [10.27, 7.371, 13.212], [8.821, 9.131, 5.794], [3.919, 3.954, 6.224], [5.776, 3.847, 8.272], [0.394, 7.495, 6.126], [2.238, 0.575, 7.48], [6.264, 9.827, 5.612], [5.982, 0.113, 11.318], [7.304, 8.705, 6.24], [3.222, 1.672, 11.245], [0.797, 5.99, 9.511], [1.217, 8.111, 15.422], [8.732, 0.539, 9.448], [6.576, 5.614, 10.346], [3.707, 7.97, 11.056], [2.772, 4.674, 11.114], [7.601, 5.665, 6.322], [6.919, 4.729, 9.076], [0.375, 8.565, 14.114], [7.428, 0.104, 12.202], [7.612, 5.646, 7.944], [3.879, 5.536, 10.291], [9.173, 5.46, 5.875], [1.336, 9.408, 13.073], [2.057, 3.175, 7.863], [10.387, 9.056, 6.282], [0.556, 9.798, 10.439], [5.102, 0.3, 6.268], [6.736, 5.598, 11.955], [5.566, 8.991, 8.618], [1.464, 4.632, 10.145], [0.75, 10.442, 11.949], [7.91, 1.904, 10.04], [7.103, 7.134, 5.785], [5.863, 6.875, 12.537], [1.957, 2.213, 5.449], [9.846, 6.174, 12.205], [1.336, 4.87, 5.965], [5.824, 9.438, 10.146], [8.258, 5.987, 12.328], [3.357, 3.246, 11.563], [10.264, 6.515, 10.659], [3.01, 1.507, 9.671], [6.39, 1.385, 10.269], [4.298, 3.449, 17.818], [4.624, 8.791, 15.756], [7.868, 7.316, 19.414], [0.91, 7.643, 21.562], [4.365, 10.115, 19.268], [7.841, 2.118, 19.37], [7.91, 6.277, 23.038], [9.66, 4.978, 22.667], [4.412, 2.394, 21.565], [4.412, 6.274, 23.034], [9.624, 5.939, 18.955], [7.9, 4.809, 19.134], [0.804, 3.409, 17.837], [7.974, 8.558, 17.781], [6.158, 10.227, 22.664], [6.163, 4.981, 22.665], [6.377, 1.635, 17.258], [6.215, 0.586, 19.028], [6.158, 8.754, 21.272], [2.555, 4.507, 17.499], [0.909, 2.392, 21.566], [0.985, 7.382, 19.345], [0.909, 9.083, 23.087], [7.908, 1.025, 23.042], [4.376, 8.66, 17.785], [9.674, 0.666, 18.946], [9.658, 10.228, 22.665], [2.661, 3.504, 21.281], [9.66, 3.504, 21.279], [7.907, 9.084, 23.084], [4.413, 3.834, 23.091], [2.64, 9.722, 17.478], [9.683, 2.056, 17.494], [4.442, 7.357, 19.396], [0.845, 4.822, 19.284], [4.406, 1.025, 23.037], [9.66, 8.754, 21.275], [2.66, 8.755, 21.275], [1.543, 5.011, 14.697], [7.909, 7.642, 21.56], [2.617, 5.969, 18.991], [9.719, 9.548, 14.619], [4.409, 7.642, 21.56], [2.661, 4.978, 22.667], [0.966, 2.125, 19.41], [0.911, 6.273, 23.035], [6.258, 7.089, 17.298], [6.151, 5.897, 18.939], [9.677, 7.264, 17.49], [9.657, 4.528, 17.382], [0.875, 8.579, 17.621], [2.771, 7.166, 17.355], [7.911, 3.835, 23.092], [0.89, 10.058, 19.192], [9.657, 6.225, 21.079], [5.596, 1.204, 14.658], [7.91, 2.392, 21.567], [4.397, 2.109, 19.304], [0.909, 3.832, 23.094], [2.652, 0.976, 21.08], [8.014, 10.886, 15.462], [2.66, 6.227, 21.081], [9.656, 0.976, 21.082], [2.607, 0.632, 18.966], [4.41, 9.082, 23.088], [6.157, 0.976, 21.081], [7.97, 3.331, 17.674], [6.199, 9.588, 17.687], [0.907, 1.024, 23.039], [6.162, 6.226, 21.077], [6.163, 3.505, 21.278], [2.658, 10.23, 22.665], [4.87, 5.621, 15.15], [8.522, 9.642, 15.209], [8.575, 0.85, 12.084], [6.02, 7.391, 15.111], [6.082, 4.297, 17.508], [7.373, 2.98, 15.515], [2.459, 1.949, 17.277], [9.791, 0.347, 12.447], [7.822, 8.524, 15.606], [5.547, 3.715, 14.512], [9.68, 9.744, 17.416], [2.878, 6.526, 15.242], [4.357, 4.874, 19.256], [8.574, 2.095, 11.523], [4.046, 10.19, 14.205], [7.992, 10.049, 19.277], [3.001, 1.937, 15.931], [3.937, 2.944, 15.799], [1.327, 5.028, 13.383], [3.74, 7.823, 13.67]]}, "run_times": ["melt and quench of 2 cells with the learned potential PET-MAD, 64 runs (164 atoms): 3,859 to 5,714 s each on 4 vCPUs (AMD EPYC, Intel Xeon).", "r²SCAN relaxation, 127 runs (164 atoms): 118 to 786 s each on 16 vCPUs (AMD EPYC, Intel Xeon).", "HSE06 single point, 4 runs (164 atoms): 453 to 815 s each on 16 vCPUs (AMD EPYC, Intel Xeon)."]}